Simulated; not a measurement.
{"formula": "Fe3Ni12Ga", "space_group": "P4/mmm", "property": "magnetocrystalline anisotropy and orbital moments", "method": {"name": "r²SCAN with spin–orbit coupling, in the projected form, by second variation, summed by tetrahedra", "program": "dft", "known_error": "On 20 ferromagnetic metals in our tests, given their measured structures and orders, it had the measured easy direction for 16 and the anisotropy constant within a factor of two for 10, but another order can reverse its sign. r²SCAN has no unique form for spins that can tilt. On 60 random magnets with small cells, in the DFT code but with smearing, older PAW data and coarser k-meshes, the spin–orbit part in its multicollinear form, which we trust less, differed from the projected form's by a median of 21%, and had the other sign for 6. In the projected form, second variation came within 10% of self-consistent runs for 56 of the 58 of those that had both."}, "notes": ["The anisotropy is for 0 K, and includes the dipolar energy. We haven't tested the orbital moments against measurements.", "An element's sites are numbered as they come in the structure.", "The remaining notes are on the crystal's structure and ground state.", "r²SCAN can give a metal moments that are too large, or that the real one lacks, and can choose the wrong order."], "structure": {"cell": {"a": 3.521, "c": 14.065}, "sites": [["Fe", "1a", 0, 0, 0], ["Fe", "2g", 0, 0, 0.2499], ["Ni", "1c", 0.5, 0.5, 0], ["Ni", "1d", 0.5, 0.5, 0.5], ["Ni", "2h", 0.5, 0.5, 0.2488], ["Ni", "4i", 0, 0.5, 0.1245], ["Ni", "4i", 0, 0.5, 0.3722], ["Ga", "1b", 0, 0, 0.5]], "relaxed_in": "r²SCAN", "starting_structure": "a calculated one from the Alexandria database"}, "values": {"anisotropy_constant_MJ_per_m3": -0.12, "anisotropy_energy_meV_per_magnetic_atom": -0.009, "easy_plane_at_right_angles_to": "c", "direction_is_clear_of_the_k_point_error": true, "field_that_turns_it_out_of_the_plane_T": 0.25, "spin_magnetisation_T": 1.15, "orbital_moments_μB": {"spins along c": {"Fe1": 0.051, "Fe2": 0.051, "Ni1": 0.044, "Ni2": 0.019, "Ni3": 0.043, "Ni4": 0.044, "Ni5": 0.035}, "spins along a": {"Fe1": 0.051, "Fe2": 0.05, "Ni1": 0.044, "Ni2": 0.028, "Ni3": 0.042, "Ni4": 0.045, "Ni5": 0.034}}}, "ground_state": {"method": "r²SCAN", "program": "dft", "energy_above_hull_meV_per_atom": 0, "magnetic_order": "ferromagnetic"}, "notes_on_the_results": {"notes": ["Spin–orbit coupling is added to the collinear state by second variation. In r²SCAN the spin moments within atomic spheres are Fe1 3.20, Fe2 3.20, Ni1 0.81, Ni2 0.47, Ni3 0.79, Ni4 0.83, Ni5 0.65, Ga −0.03 μB. The magnetic atoms are taken to be those of Fe1, Fe2, Ni1, Ni3, Ni4 and Ni5.", "The spins lie in the plane at right angles to c. Along c they cost 0.0090 meV per magnetic atom more, so K = −0.116 MJ/m³, to within about 0.019 from the k-points and how they are summed.", "In meV per magnetic atom, the energy along a less that along c is made of −0.0025 from spin–orbit coupling in second variation with smearing, +0.0001 from removing the smearing and −0.0066 from the dipolar fields between the atoms (without a sample's shape). Half the change in each element's spin–orbit energy is Fe +0.0041, Ni −0.0062, Ga −0.0003. That splits what two elements cause together equally between them, and would add up to the first part if second order were exact.", "Orbital moments are means over a site's atoms, projected on orthogonalised (Löwdin) atomic orbitals, in second variation, and positive where parallel to the atom's spin.", "As a magnet it has no easy axis, and so no magnetic hardness.", "The dipolar part is summed over the spin density of the run without spin–orbit coupling. It leaves out each atom's field on itself, taking an atom to be all the points that lie nearest to it.", "In its projected form, r²SCAN sees the spin density only along the direction that is being tested, so a tilt of the spins away from that direction has no exchange field.", "The finest k-mesh has 2,904 points. The directions' energies are summed on it by tetrahedra, which have no smearing but converge more slowly with the k-mesh. The density, the spin and orbital moments and the elements' shares have a Gaussian smearing of 0.1 eV. The PAW data and the cutoff, of 561 eV, are the defaults of the DFT code."]}, "run_times": {"this_property": ["r²SCAN single point (16 atoms, 363 k-points, spin-polarised): 24 s on 8 vCPUs (Intel Xeon).", "NumPy and SciPy, dipolar sum over the spin density: 5 s on 8 vCPUs (Intel Xeon).", "r²SCAN single point with force-theorem magnetic anisotropy, continued from the converged state (16 atoms, 363 k-points, 2,904-point k-mesh for the non-self-consistent bands, spin-polarised): 5.5 min on 8 vCPUs (Intel Xeon).", "Together these used 48 vCPU-minutes."]}}